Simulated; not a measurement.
{"formula": "PbHClF2", "space_group": "P2_1/m", "property": "Bader charges", "method": {"name": "r²SCAN, with Bader's analysis of the density", "program": "our DFT code", "known_error": "In our tests on over 100 crystals, our DFT code's and VASP's mean charges of an element differed by 0.01 e in the median, and by about 0.3 e at most, in perchlorates, where our DFT code's match a calculation with all the electrons."}, "notes": ["A Bader charge is not an oxidation state: in a salt it's usually smaller, and in an alloy it also counts how the atoms share the space.", "Our own script averages the atoms' charges, and gives any maximum of the density on a bond between two like atoms of a non-metal or metalloid to those atoms.", "The values leave out spin–orbit coupling.", "The remaining notes are on the crystal's structure and ground state.", "Without spin–orbit coupling, the gap in r²SCAN of a halide of Tl or Pb is typically about 10% too narrow.", "With spin–orbit coupling a gap in r²SCAN is usually too narrow, so it needn't be nearer the real one than the gap without."], "values": {"mean_charges_e": {"Pb": 1.53, "H": 0.75, "Cl": -0.68, "F": -0.8}, "mean_basin_volumes_Å3": {"Pb": 21.0, "H": 0.9, "Cl": 26.6, "F": 14.5}}, "structure": {"cell": {"a": 5.249, "b": 4.203, "c": 7.212, "beta": 102.99}, "sites": [["Pb", "2e", 0.1592, 0.25, 0.25], ["H", "2e", 0.3765, 0.25, 0.8732], ["Cl", "2e", 0.7312, 0.25, 0.4429], ["F", "2e", 0.1158, 0.25, 0.8836], ["F", "2e", 0.5688, 0.25, 0.8779]], "relaxed_in": "r²SCAN", "starting_structure": "a calculated one from the Alexandria database"}, "ground_state": {"method": "r²SCAN", "program": "our DFT code", "energy_above_hull_meV_per_atom": 0, "magnetic_order": "none"}, "run_times": {"this_property": ["Our DFT code, r²SCAN single point with Bader charges (10 atoms, 240 k-points): 34 s on 4 vCPUs (Intel Xeon)."]}}